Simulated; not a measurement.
{"step": "CH3NC(CH3)NCH* → CH3NC(CH3)NC* + H*", "face": "Rh(111)", "about": "Part of a network of reactions for the thermal atomic layer deposition of Rh on itself. The slab was cut from the crystal at rev-vdW-DF2's lattice (a = 3.811 Å), and is 6.6 Å thick, with its lowest 50% of atoms held. In rev-vdW-DF2's tests of this slab with Cl, CO and an adatom, a finer k-mesh than the energies' moved an energy of adsorption by up to 0.01 eV (0.6%), a wider cell (where the site was the same) by 0.04 eV (2.1%), and more held layers by 0.06 eV (3.0%), where the percentages are of those energies' mean size. The clean slab has no moment in rev-vdW-DF2, but r²SCAN+rVV10 has a magnetic state that is 3 meV an atom lower, which isn't used.", "method": "Plane-wave PAW DFT in our DFT code. rev-vdW-DF2 made the structures and vibrations, from starts that learned potentials proposed, and r²SCAN+rVV10, optB88-vdW and RPBE are single points on those structures. optB88-vdW is close kin to rev-vdW-DF2, so their agreement shows little, and RPBE has no dispersion, so it binds large fragments too weakly. A star marks what is adsorbed. Each fragment is alone in its cell on a clean face, where a film that grows is crowded and rough. Energies are electronic, with no zero-point energy unless they say so. The slab is Rh64, with its lowest 32 atoms held, in a cell of 1.01 nm² by 25 Å, with a dipole correction. Its k-mesh is 2×2 shifted for structures and 3×3 shifted for energies, which are extrapolated from a Gaussian smearing of 0.2 eV. Each energy had a search for lower electronic states. rev-vdW-DF2's also tested for a magnet, and the other methods have spin only where it found one. Wavenumbers are with the slab held still, so by the reduced mass the stretch of a bond to one of its atoms is too low, by up to about half where that atom is much the lighter. Reactants and products are each at their lowest found, and apart, from runs that aren't among those timed here. Atoms count as bonded within 1.22 times the sum of their covalent radii plus 0.1 Å, and hollows of different stacking aren't told apart.", "search": "The learned potential PET-MAD began 18 scans and 40 guesses with the bonds half made, and refined the lowest, which it also tried at 24 other places. Another learned potential climbed from 32 copies of the lowest tops. A second search began from a low pose of CH3NC(CH3)NCH* that DFT had relaxed, and DFT also tried pulling that apart. DFT tried 3 of the lowest paths, and a lower one may exist. Moves between sites and conformers are taken to be faster than the step. One calculator jumped between all these structures, which is the likely cause of any warning on its trajectory's energy.", "known_errors": ["Against 15 barriers of small molecules on Ru, Rh, Ir and NiAl, derived from measurements (three are those of functionals that match molecular beams, one of them RPBE), the mean absolute error was 0.41 eV (46% of the mean size) in rev-vdW-DF2, 0.50 (55%) in r²SCAN+rVV10, 0.35 (39%) in optB88-vdW and 0.16 (18%) in RPBE. On average rev-vdW-DF2 put the 7 from the gas 0.56 eV (77%) too low, the 5 splittings on the surface 0.29 eV (31%) too low and the 3 recombinations 0.28 eV (22%) too high. In rev-vdW-DF2, 29 differences between them of over 0.2 eV (0.87 on average) were 58% off, and 86% had the right sign. So rev-vdW-DF2 missed our pass mark (0.2 eV and 25%, with differences under 50% off and 85% right in sign). RPBE met it. Trends between faces are barely tested. No measured case had a halogen, a precursor or a large ligand, or was on Mo or a silicide.", "A random 162 steps were searched again on PET-MAD alone, about three times as hard and from another seed. In rev-vdW-DF2 its top was over 0.1 eV lower (about 14% of a typical barrier) in 24, and that much higher in 11. Only 10 of the lower ones were converged saddles that lead to the products, and those were at most 0.5 eV lower.", "As a test of the program alone, VASP made r²SCAN+rVV10 single points on the same structures for 1099 steps of smaller fragments without spin. Its barriers differed from our DFT code's by a mean 0.004 eV (0.6% of their mean size), and by at most 0.03."], "outcome": "On the lowest proposed path DFT found no saddle, and its start relaxed straight to the products. The top is no stationary point: DFT relaxed it with its reacting coordinates held where PET-MAD's path was highest, and with springs on any other bond within the adsorbate that was about to part.", "top_above_the_reactants_eV": {"optB88-vdW": 0.6, "RPBE": 0.43}, "reaction_energy_eV": {"rev-vdW-DF2": -0.21, "r²SCAN+rVV10": -0.26, "optB88-vdW": -0.2, "RPBE": -0.38, "range": "0.18 eV, 69% of their mean size (0.06 eV without RPBE)", "signs": "agree"}, "rates": {"about": "By transition-state theory, at kT/h over the highest in free energy of the top and the two sides, with no tunnelling, diffusion or count of equivalent paths. Where two fragments meet, a constant is per site, and is to be multiplied by both coverages. The adsorbate's atoms vibrate harmonically on a rigid slab, with imaginary modes and those under 50 cm⁻¹ raised to that, which understates the entropy of what is loosely bound.", "°C": [200, 300, 400], "forward": {"rev-vdW-DF2_zero_point_change_to_the_top_eV": -0.15, "rev-vdW-DF2_prefactor_over_the_top_at_300_°C_per_s": "6.7e+12", "log10_rate_constant_per_s": {"rev-vdW-DF2": [8.0, 8.9, 9.6], "r²SCAN+rVV10": [8.1, 8.9, 9.6], "optB88-vdW": [7.9, 8.8, 9.5], "RPBE": [9.8, 10.3, 10.8], "range": [1.9, 1.5, 1.3], "range_without_RPBE": [0.2, 0.1, 0.1]}}, "backward": {"rev-vdW-DF2_zero_point_change_to_the_top_eV": -0.01, "rev-vdW-DF2_prefactor_over_the_top_at_300_°C_per_s": "5.2e+12", "log10_rate_constant_per_s": {"rev-vdW-DF2": [4.2, 5.7, 6.8], "r²SCAN+rVV10": [3.7, 5.3, 6.5], "optB88-vdW": [4.2, 5.7, 6.8], "RPBE": [4.2, 5.7, 6.8], "range": [0.5, 0.4, 0.3], "range_without_RPBE": [0.5, 0.4, 0.3]}}}, "in_rev-vdW-DF2": {"apart": {"CH3NC(CH3)NCH*": "C to 2 Rh; N to 2 Rh; N to 1 Rh", "CH3NC(CH3)NC*": "C to 3 Rh; N to 1 Rh", "H*": "H to 3 Rh"}, "along_the_path": {"top": {"eV_against_the_top_on_the_structures_mesh": 0.0, "parting_C1–H2_Å": 1.4, "bonded": "C to 3 Rh; H to 1 Rh; N to 1 Rh"}, "after": {"eV_against_the_top_on_the_structures_mesh": -0.85, "parting_C1–H2_Å": 3.33, "bonded": "C to 3 Rh; H to 3 Rh; N to 1 Rh"}}, "at_the_top": {"bonds_to_the_slab_Å": {"C1–Rh(s)": [2.03, 2.04, 2.15], "H2–Rh(s)": [1.64], "N9–Rh(s)": [2.04]}, "own_bonds_Å": {"C1–H2": 1.4, "C1–N3": 1.31, "N3–C4": 1.34, "C4–C5": 1.51, "C4–N9": 1.33, "N9–C10": 1.46}, "bader_charge_e": -0.34, "bader_charges_e": {"C1": 0.32, "N3": -1.18, "C4": 1.04, "C5": 0.03, "N9": -1.03, "C10": 0.31}, "work_function_eV": {"clean": 5.43, "with_it": 4.47}, "d_band_centre_of_the_bonded_atoms_when_clean_eV": -1.77, "largest_move_of_a_slab_atom_Å": 0.18, "wavenumbers_cm-1": "192i 51 71 119 171 197 215 243 277 303 367 398 401 487 552 607 652 816 977 1008 1053 1064 1096 1255 1339 1353 1395 1399 1409 1424 1444 1450 1889 2837 2910 2948 3005 3015 3067", "structure_Å": "C1 0.00 0.00 1.39; H2 -1.20 -0.65 1.71; N3 0.34 0.36 2.60; C4 1.46 0.99 3.02; C5 1.50 1.22 4.51; H6 2.24 0.57 4.99; H7 0.51 1.00 4.92; H8 1.76 2.26 4.75; N9 2.45 1.39 2.22; C10 3.64 1.97 2.85; H11 3.75 1.67 3.90; H12 3.61 3.08 2.78; H13 4.54 1.63 2.31; Rh(s) -1.51 -0.87 0.11; Rh(s) 1.22 -0.92 0.05; Rh(s) -0.19 1.51 0.03; Rh(s) 2.52 1.44 0.18"}}, "notes": ["Another path has a saddle in rev-vdW-DF2, at +0.19 eV from this top."], "run_times": ["a search for a fragment's poses with the learned potential PET-MAD (77 atoms): 987 s on 16 vCPUs (Intel Xeon).", "a search for a step's saddles with the learned potential PET-MAD, 2 runs (77 atoms): 891 to 1,811 s each on 16 vCPUs (AMD EPYC, Intel Xeon).", "rev-vdW-DF2 search for a saddle and its ends in our DFT code, with the learned potential PET-MAD choosing the steps, 4 runs (77 atoms): 150 to 4,392 s each on 16 vCPUs (AMD EPYC, Intel Xeon).", "rev-vdW-DF2 relaxation of a slab in our DFT code (64 atoms): 27 s on 16 vCPUs (AMD EPYC).", "rev-vdW-DF2 single point on a slab in our DFT code, with a search for lower electronic states, 3 runs (64 to 77 atoms): 18 to 327 s each on 16 vCPUs (AMD EPYC).", "r²SCAN+rVV10 single point on a slab in our DFT code, with a search for lower electronic states, 2 runs (64 to 77 atoms): 101 to 151 s each on 16 vCPUs (AMD EPYC).", "optB88-vdW single point on a slab in our DFT code, with a search for lower electronic states, 2 runs (64 to 77 atoms): 40 to 76 s each on 16 vCPUs (AMD EPYC, Intel Xeon).", "RPBE single point on a slab in our DFT code, with a search for lower electronic states, 2 runs (64 to 77 atoms): 29 to 39 s each on 16 vCPUs (AMD EPYC).", "searches for saddles and their ends with a learned potential, and not DFT (77 atoms): 28 s on one shared H100.", "rev-vdW-DF2 force constants of an adsorbate by finite differences in our DFT code, 3 runs (77 atoms): 322 to 1,342 s each on 16 vCPUs (AMD EPYC, Intel Xeon)."]}